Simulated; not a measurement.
{"formula": "LaPoF", "space_group": "P6_3/mmc", "property": "refractive index and optical absorption", "method": {"name": "r²SCAN by independent particles, moved to HSE06's gap, without excitons, local fields, phonons or spin–orbit coupling", "program": "dft", "known_error": "In our test on PbTe, whose gap spin–orbit coupling nearly closes, this method falsely made it a solar cell of 28% efficiency."}, "notes": ["If p, d or f levels of Po form a band edge, spin–orbit coupling mixes them, which can shrink the spread between polarisations. r²SCAN misplaces the f levels of La, so the transitions from or to them are unreliable.", "The onsets share the error of HSE06's gap. We have no test against measurement on compounds of Po or At, and in our tests on 56 of Tl, Pb or Bi, HSE06 without spin–orbit coupling missed the measured gap by 0.5 eV on average, and was usually too wide.", "The remaining notes are on the crystal's structure and ground state.", "Nearly all the compounds of Po from which the hull is built are copies of like elements' compounds, so a missing competing phase is likelier than usual.", "The ground state's two gaps alone don't show whether spin–orbit coupling has inverted the bands.", "Without spin–orbit coupling, the gap in r²SCAN of a compound of Pb, Bi or Po can be far wider than the real one, as it is in PbTe and Bi₂Te₃.", "With spin–orbit coupling a gap in r²SCAN is usually too narrow, unless the bands are inverted, so it needn't be nearer the real one than the gap without."], "caution": "Some of these results are doubtful; see the notes after them.", "values": {"refractive_index_at_long_wavelengths": 2.81, "electronic_permittivity": 7.88, "refractive_index_at_589_nm": 3.18, "refractive_index_at_589_nm_by_polarisation": {"across c": 3.03, "along c": 3.46}, "birefringence_at_long_wavelengths": 0.207, "birefringence_at_589_nm": 0.424, "abbe_number": null, "onset_of_direct_absorption_at_1_per_μm_eV": 1.38, "onset_above_band_gap_eV": 0.08, "onset_of_direct_absorption_at_10_per_μm_eV": 2.5, "direct_absorption_at_589_nm_per_μm": 3.3, "efficiency_of_an_ideal_solar_cell_0.5_μm_thick_by_direct_absorption_percent": 28.5}, "structure": {"cell": {"a": 4.346, "c": 9.351}, "sites": [["La", "2c", "1/3", "2/3", 0.25], ["Po", "2a", 0, 0, 0], ["F", "2d", "1/3", "2/3", 0.75]], "relaxed_in": "r²SCAN", "starting_structure": "a calculated one, made by putting other elements into a structure from the Materials Project or the Crystallography Open Database, with its cell estimated from like compounds, by learned potentials and a fit to DFT's volumes"}, "ground_state": {"method": "r²SCAN", "program": "dft", "energy_above_hull_meV_per_atom": 12, "magnetic_order": "none"}, "notes_on_the_results": {"notes": ["Spin–orbit coupling takes much of HSE06's gap, so this spectrum, which lacks it, may be far from the real one.", "Every transition is moved up by 0.32 eV, which makes the least direct gap 1.29 eV, as in HSE06. That is also its band gap.", "The transition across r²SCAN's least direct gap, at Γ, is allowed: its Kane energy 2|p|²/m is 1.36 eV, as a mean over polarisations (2.0 across c and 0.00 along c). That is summed over the 2 transitions within about 0.03 eV of the lowest.", "Some polarisation reaches 1 per μm at 1.33 eV, and at 2.03 eV all of them do, a spread of 0.69 eV. By axis, it is first reached at 1.33 eV across c and 2.03 eV along c.", "Up to 8 eV, the mean ε₂, smoothed by 0.1 eV, has peaks of 11 at 4.1 eV and 13 at 5.4 eV.", "Light of 589 nm lies above the direct gap, so the index there is the real part of a complex one, which we haven't tested and which can change fast with the wavelength. The mean index rises by 0.3547 from 656 to 486 nm, for an Abbe number of 6.2, which doesn't count, since the crystal absorbs at or near those wavelengths.", "Sunlight (AM1.5G) offers 36.0 mA/cm² above the band gap of 1.29 eV, of which a film 500 nm thick on a mirror, with no reflection at its front, absorbs 31.1. With only the radiative loss of a perfect absorber with that gap, a film's efficiency would be 28.5%.", "Spin–orbit coupling, which is left out, narrows the least direct gap by 0.77 eV, and may move the onsets by as much. The absorption at 589 nm could then be much stronger. A solar cell's efficiency could be far from this one.", "Spin–orbit coupling may invert these bands, which would make this spectrum's edge false."]}, "run_times": {"this_property": ["HSE06 single point with band energies (6 atoms, 108 k-points, bands at 1 k-point): 29 s on 16 vCPUs (Intel Xeon).", "r²SCAN single point with independent-particle optics, 2 runs (6 atoms, 256 k-points): 29 s (1 k-point for the optics, 34 empty bands) and 9.4 min (53 empty bands, k·p interpolation between the k-points) on 4 vCPUs (Intel Xeon).", "Together these used 47 vCPU-minutes."]}}